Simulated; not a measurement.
{"formula": "SrMg2PtSn", "space_group": "I4mm", "property": "optical response and colour of a metal", "method": {"name": "r²SCAN", "program": "dft", "known_error": "In our tests on 21 metals, its reflectance near 633 nm missed the measured one by 4 percentage points in the median, but by 19 to 28 in copper, TiN and AuAl₂, and in an earlier test by 38 in VN."}, "notes": ["The spectrum is that of independent particles, without local fields or spin–orbit coupling. The free electrons' damping isn't calculated, but taken as 0.1 eV. The transitions between bands are smeared by 0.1 eV, and their lifetimes, which would smooth peaks and dips, are left out.", "A reflectance is a flat surface's at normal incidence, and the colour is that of its mirror reflection in daylight. They and ε are means over polarisations. The film is free-standing and has that mean ε, and the sunlight is AM1.5G. The sphere is far smaller than the wavelength, and a value for a range is a mean over photon energy.", "The lowest plasmon is taken as the first energy at which ε₁ rises through zero with an ε₂ under 2, or under 5 if that zero is sharp. The strongest peak of energy loss can lie far higher. Over 8 eV ε₁ often grazes zero, so the plasmon can be many eV wide, and another zero could have counted. Its energy hasn't been tested against measurement."], "structure": {"cell": {"a": 4.582, "c": 11.786}, "sites": [["Sr", "2a", 0, 0, 0], ["Mg", "4b", 0, 0.5, 0.2417], ["Pt", "2a", 0, 0, 0.6219], ["Sn", "2a", 0, 0, 0.3977]], "relaxed_in": "r²SCAN", "starting_structure": "a calculated one from the Open Quantum Materials Database"}, "values": {"unscreened_plasma_energy_of_free_electrons_eV": 4.75, "least_unscreened_plasma_energy_over_polarisations_eV": 3.94, "polarisation_of_plasmon_and_onset": "along c", "lowest_plasmon_eV": 10.85, "interband_onset_eV": null, "reflectance_percent": {"450 nm": 52, "550 nm": 59, "633 nm": 57, "650 nm": 58}, "permittivity_at_633_nm": {"ε1": -5.4, "ε2": 14}, "interband_ε2": {"0.5 eV": 38, "0.75 eV": 17, "1 eV": 18, "1.25 eV": 22, "1.5 eV": 19, "2 eV": 13, "3 eV": 9.0, "5 eV": 4.9}, "plasmonic_quality_−ε1/ε2_at_633_nm": 0.39, "colour_CIELAB": {"L*": 80, "a*": -4, "b*": 5, "C*": 6}, "sunlight_absorbed_by_an_opaque_piece_percent": 41, "daylight_through_a_10_nm_film_percent": 31, "width_of_hyperbolic_range_eV": 0.0, "absorption_of_a_small_sphere_in_water_um2_per_um3": {"400 to 700 nm": 21, "700 to 1350 nm": 6.3}, "mean_interband_ε2_from_800_to_2500_nm": 21}, "ground_state": {"method": "r²SCAN", "program": "dft", "energy_above_hull_meV_per_atom": 106, "magnetic_order": "none"}, "notes_on_the_results": {"notes": ["The free electrons' plasma energy is 4.75 eV (3.9 across c and 6.1 along c). The plasmon is given for light polarised along c, where the crystal conducts best. With the transitions between bands, the lowest plasmon lies at 10.85 eV, where that polarisation's ε₁ rises through zero and ε₂, with the free electrons' part, is 0.72.", "Up to 8 eV, the mean ε₂ of the transitions between bands has a local peak of 23 at 1.2 eV. For light polarised along c, the ε₂ of the transitions between bands is already over 1 at 0.3 eV, the lowest energy that is looked at, so no onset is given. A clear window, in which it stays under 1 just above the plasmon, is looked for only where the plasmon lies under 5 eV.", "At 633 nm, by axis, ε is 0.58 + 14i across c and −17 + 14i along c. Depending on the polarisation, it reflects 47% across c and 76% along c, a contrast of 29 points.", "The absorption of a small sphere of it in water has no strong, clear peak between 0.5 and 5 eV, but rises to 90 μm² per μm³ by 5 eV. The sphere's plasmon needs ε₁ near −3.5 and a small ε₂.", "From 0.94 eV to 1.86 eV, ε₁ is negative for one polarisation and positive for another, and that is the widest of several such stretches. But to count as hyperbolic it has to be larger in size than ε₂ in both, and no such range is 0.05 eV wide. Within that stretch it comes nearest at 1.08 eV, where ε is 4.4 + 18i across c and −20 + 32i along c."]}, "run_times": {"this_property": ["r²SCAN single point with independent-particle optics (5 atoms, 512 k-points, 78 bands, k·p interpolation between the k-points): 77 s on 4 vCPUs (AMD EPYC)."]}}